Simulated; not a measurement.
{"material": "amorphous Zn₈₀Si₁₄Sn₆ oxide", "family": "amorphous oxide semiconductors", "design": {"base": "Zn", "second": "Sn", "second_percent": 6, "third": "Si", "third_percent": 14, "fourth": null, "fourth_percent": 0}, "nominal_atomic_percent": {"O": 54.55, "Si": 6.36, "Sn": 2.73, "Zn": 36.36}, "method": "One cell of this glass, which learned potentials quenched from the melt and DFT then relaxed. One cell's values scatter about the glass's. Springs kept the hot anions from pairing. So fast a quench leaves more disorder than a real glass has, and the composition may really crystallise or unmix. VASP then calculated the cells in r²SCAN+rVV10 at one k-point, without spin. A cell counts as relaxed if no force is over 0.15 eV/Å. A learned potential proposes how the ions follow a strain or a field, and directions in which it slides are pinned. That can leave one cell's modulus a fifth too high. The moduli are Voigt's averages, an upper bound. Neighbours are counted within 1.32 times the cation's usual distance to its three nearest anions, and their means are over the cations. The mean bond length averages each kind of bond's median. The formation energy is from the elements' crystals and molecules, whose runs had their own cutoff and k-meshes, with no correction. The electrons' responses are plain r²SCAN's. ε∞ is from our DFT code, by perturbation theory on a 3×3×3 mesh, with the cells as VASP had relaxed them. The ions' part of κ is VASP's, with Born charges from a finite field at one k-point. The spectrum is VASP's, of independent electrons on a 3×3×3 mesh, with the empty bands raised by HSE06's shift. Tauc's line is fitted where α is 30,000 to 200,000 per cm, and no gap is given where it ends well below the cells' lowest transitions. The index is at 633 nm, from our DFT code's ε∞, with that spectrum's dispersion.", "check_against_measurements": {"summary": "Against measurements on dense films and bulk glasses of oxides and oxynitrides, this method's mean error, and its root-mean-square error in a change, were: density 1% low and 5% (45 cases); Young's modulus 18% low and 21% (29 cases); index 1% high and 3% (34 cases); dielectric constant κ 3% low and 37% (76 cases); Tauc gap 13% low and 23% (31 cases, and 1 with no value). Over amorphous materials of all sorts, they were 1% high and 2% for 50 bond lengths, and 1% high and 13% for 53 coordination numbers. No formation energy or thermal conductivity was compared. Those cases had ε∞ from VASP's finite field at one k-point, so the index and κ with our DFT code's ε∞ haven't been compared with measurements.", "properties": {"density": {"bar": "met", "least_change_taken_as_resolved": "12%"}, "Young's modulus": {"bar": "missed, with an error in a change of 21% (23% among films), against a bar of 11% and 64% for predicting no change", "least_change_taken_as_resolved": "26%"}, "refractive index": {"bar": "missed, with an error in a change of 4.1% among films, against a bar of 3.5% and 19% for predicting no change", "least_change_taken_as_resolved": "7%"}, "dielectric constant κ": {"bar": "missed, with an error in a change of 37% (45% among films), against a bar of 15% and 90% for predicting no change", "least_change_taken_as_resolved": "57%"}, "mean bond length": {"bar": "missed, with an error in a change of 2.7% among films, against a bar of 2% and 22% for predicting no change", "least_change_taken_as_resolved": "4%"}, "mean coordination number": {"bar": "missed, with an error in a change of 13% (15% among films), against a bar of 10% and 69% for predicting no change", "least_change_taken_as_resolved": "17%"}}}, "atoms_in_the_cell": {"O": 54, "Si": 6, "Sn": 3, "Zn": 36}, "density_g_per_cm3": 5.195, "youngs_modulus_gpa": 94.246, "mean_coordination": 4.267, "mean_bond_length_angstrom": 1.945, "formation_energy_ev_per_atom": -1.841, "static_dielectric_constant": 11.636, "refractive_index": 1.972, "bulk_modulus_gpa": 100.136, "shear_modulus_gpa": 35.084, "electronic_dielectric_constant": 3.738, "hse06_gap_between_levels_at_gamma_ev": 2.697, "failures": [], "structure_from_the_learned_potential": {"cubic_cell_side_angstrom": 10.679, "positions_angstrom": {"O": [[0.411, 2.948, 3.466], [3.445, 2.323, 2.112], [8.307, 3.724, 4.934], [3.019, 1.306, 7.282], [0.997, 7.691, 4.967], [1.853, 10.473, 4.603], [3.423, 8.061, 3.828], [6.18, 3.402, 8.654], [6.965, 7.309, 8.775], [6.086, 5.108, 5.913], [5.199, 6.011, 10.382], [6.32, 0.384, 0.913], [4.813, 0.26, 4.712], [0.64, 4.912, 6.116], [7.351, 1.03, 4.608], [2.175, 6.376, 8.689], [8.646, 3.114, 2.206], [1.593, 9.925, 9.896], [10.001, 7.15, 9.799], [8.162, 2.099, 10.082], [10.534, 5.207, 1.261], [6.147, 3.212, 0.606], [9.118, 0.557, 2.469], [3.116, 6.363, 5.876], [3.555, 1.772, 9.917], [2.013, 5.838, 3.477], [5.605, 2.289, 6.273], [7.211, 5.688, 2.503], [2.135, 7.315, 0.781], [7.983, 4.757, 10.166], [5.761, 0.463, 8.48], [6.441, 8.536, 6.376], [8.792, 10.026, 6.711], [10.234, 1.333, 5.32], [8.811, 2.961, 7.561], [0.623, 9.866, 2.206], [5.581, 2.715, 3.702], [9.52, 9.319, 4.256], [4.439, 4.798, 2.623], [4.662, 8.448, 9.527], [3.778, 9.94, 1.492], [0.653, 2.108, 0.337], [3.225, 3.458, 4.603], [0.15, 4.5, 9.081], [8.86, 6.153, 6.939], [2.55, 4.749, 0.211], [3.704, 9.026, 6.653], [3.593, 4.024, 7.837], [8.994, 8.542, 1.895], [6.435, 8.857, 3.589], [6.652, 8.018, 0.638], [0.057, 0.996, 8.464], [0.572, 8.609, 7.31], [8.648, 9.733, 9.534]], "Si": [[9.747, 9.721, 2.719], [4.097, 3.315, 3.224], [7.117, 3.382, 9.992], [2.393, 6.999, 4.548], [5.869, 7.453, 9.995], [5.807, 1.508, 4.847]], "Sn": [[4.602, 2.145, 8.158], [0.921, 6.05, 10.404], [9.046, 2.113, 3.946]], "Zn": [[2.419, 7.785, 7.36], [6.863, 4.737, 4.142], [0.254, 9.562, 5.575], [2.46, 2.886, 0.423], [1.968, 0.804, 8.774], [5.109, 9.452, 7.851], [9.566, 4.265, 6.369], [9.08, 5.707, 8.843], [7.857, 8.921, 7.892], [2.969, 5.926, 1.825], [10.66, 3.334, 1.628], [8.655, 5.009, 1.39], [7.083, 3.493, 6.797], [3.736, 5.299, 9.361], [3.235, 0.071, 5.887], [5.786, 4.988, 1.258], [1.38, 4.325, 4.438], [10.067, 2.648, 9.304], [1.242, 1.482, 4.277], [8.717, 8.235, 0.045], [3.028, 8.819, 10.662], [7.648, 1.663, 1.413], [5.663, 9.518, 1.931], [7.725, 9.701, 5.063], [7.195, 0.324, 9.762], [4.135, 4.707, 6.014], [4.493, 1.082, 0.851], [0.801, 0.248, 0.648], [7.436, 7.585, 2.592], [6.902, 6.661, 6.75], [10.528, 9.651, 8.762], [4.95, 8.734, 4.962], [9.366, 1.135, 7.053], [1.638, 4.636, 7.738], [2.497, 9.561, 2.94], [10.562, 6.933, 6.371]]}}, "structure_relaxed_by_dft": {"cubic_cell_side_angstrom": 10.615, "positions_angstrom": {"O": [[0.41, 2.946, 3.46], [3.396, 2.262, 2.067], [8.315, 3.65, 4.9], [2.949, 1.336, 7.168], [1.081, 7.744, 4.967], [1.909, 10.535, 4.497], [3.472, 8.013, 3.744], [6.108, 3.386, 8.605], [6.948, 7.192, 8.739], [6.034, 5.012, 5.857], [5.137, 5.953, 10.351], [6.32, 0.353, 0.904], [4.835, 0.219, 4.647], [0.603, 4.988, 6.076], [7.351, 1.041, 4.505], [2.145, 6.366, 8.608], [8.617, 3.052, 2.196], [1.586, 9.864, 9.838], [9.935, 7.146, 9.708], [8.101, 2.08, 10.024], [10.466, 5.202, 1.26], [6.061, 3.156, 0.617], [9.136, 0.49, 2.465], [3.156, 6.319, 5.794], [3.52, 1.741, 9.825], [1.96, 5.869, 3.417], [5.588, 2.238, 6.225], [7.143, 5.591, 2.507], [2.119, 7.287, 0.759], [7.905, 4.728, 10.127], [5.683, 0.457, 8.429], [6.356, 8.424, 6.361], [8.519, 10.084, 6.719], [10.312, 1.286, 5.352], [8.756, 3.0, 7.539], [0.659, 9.689, 2.18], [5.515, 2.712, 3.685], [9.495, 9.236, 4.304], [4.341, 4.752, 2.648], [4.666, 8.383, 9.462], [3.796, 9.882, 1.458], [0.64, 2.079, 0.342], [3.066, 3.311, 4.552], [0.122, 4.497, 9.026], [8.776, 6.187, 6.863], [2.516, 4.721, 0.178], [3.661, 8.96, 6.615], [3.536, 3.997, 7.771], [8.977, 8.381, 1.96], [6.437, 8.789, 3.587], [6.627, 7.93, 0.666], [0.038, 1.013, 8.438], [0.508, 8.678, 7.235], [8.59, 9.656, 9.522]], "Si": [[9.741, 9.58, 2.748], [4.009, 3.248, 3.193], [7.041, 3.349, 9.949], [2.427, 6.995, 4.496], [5.846, 7.372, 9.954], [5.81, 1.48, 4.791]], "Sn": [[4.547, 2.127, 8.08], [0.899, 6.038, 10.324], [9.122, 2.052, 3.932]], "Zn": [[2.334, 7.784, 7.305], [6.816, 4.557, 4.093], [0.351, 9.711, 5.515], [2.439, 2.862, 0.376], [1.944, 0.795, 8.695], [5.104, 9.364, 7.779], [9.481, 4.309, 6.334], [8.96, 5.707, 8.783], [7.835, 8.798, 7.87], [2.945, 5.896, 1.78], [0.004, 3.326, 1.613], [8.598, 4.947, 1.399], [7.04, 3.458, 6.768], [3.706, 5.283, 9.272], [3.264, 0.046, 5.832], [5.711, 4.928, 1.284], [1.208, 4.446, 4.354], [9.993, 2.652, 9.288], [1.525, 1.754, 4.517], [8.674, 8.176, 0.111], [3.037, 8.773, 10.579], [7.656, 1.583, 1.43], [5.66, 9.442, 1.927], [7.661, 9.642, 5.029], [7.15, 0.317, 9.663], [4.084, 4.646, 5.958], [4.503, 1.07, 0.806], [0.791, 0.229, 0.685], [7.387, 7.47, 2.628], [6.801, 6.572, 6.689], [10.448, 9.611, 8.771], [4.939, 8.626, 4.93], [9.289, 1.166, 7.038], [1.595, 4.624, 7.68], [2.526, 9.556, 2.909], [10.446, 7.027, 6.281]]}}, "run_times": ["r²SCAN response to a field in our DFT code, 4 runs (99 atoms): 25 to 30 s each on one H100."]}